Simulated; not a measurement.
{"formula": "C16H12ClFO3S", "space_group": "P-1", "property": "orbital make-up of the electronic states", "method": {"name": "r²SCAN+rVV10, with Löwdin's projections of the states", "program": "our DFT code", "known_error": "In our tests on 61 crystals, our DFT code and VASP agreed within 0.05 eV on a centre and 1 point on a share nine times in ten, but another choice of orbitals often changes a share by 10 to 60% of itself, and typically moves a centre by 0.1 eV, or by 0.3 for an early metal's d and 0.7 for a metal's p."}, "notes": ["Our DFT code projects the states on free atoms' orbitals, made orthogonal by Löwdin's method, and our own script averages over energy, so counts and shares are approximate.", "A shell's centre is the mean energy of the middle 80% of its filled states, over all its element's atoms, and its marks are the means around their 10% and 90% points. Its count includes its share of the bonds, so a formally empty shell has one too.", "Energies are from the valence-band top, and states are counted down to −12 eV. A shell may have gaps between its marks, so its centre is a mean and needn't be a level. Weight in a distant band can pull a mark far out, and the centre too.", "The shares of the highest filled and the lowest empty state are means over any states that are degenerate with them. Those within 0.3 eV can differ, since a flatter band nearby can outweigh that state.", "The rest of the states lies in shells that aren't named, such as most elements' outer s, or in no orbital, as between the atoms.", "The remaining notes are on the crystal's structure and ground state.", "In a crystal of molecules, the gap in r²SCAN+rVV10 was typically 35 to 45% narrower than by G₀W₀ in our tests."], "caution": "Some of these results are doubtful; see the notes after them.", "structure": {"cell": {"a": 8.21, "b": 9.751, "c": 9.933, "alpha": 73.99, "beta": 67.09, "gamma": 74.77}, "sites": [["C", "2i", 0.0148, 0.2954, 0.4979], ["C", "2i", 0.0851, 0.9188, 0.3381], ["C", "2i", 0.089, 0.0065, 0.6376], ["C", "2i", 0.1259, 0.776, 0.4061], ["C", "2i", 0.1117, 0.6493, 0.0049], ["C", "2i", 0.1556, 0.6045, 0.8714], ["C", "2i", 0.1774, 0.5695, 0.1177], ["C", "2i", 0.1912, 0.2219, 0.4719], ["C", "2i", 0.2286, 0.078, 0.5401], ["C", "2i", 0.2721, 0.4749, 0.8427], ["C", "2i", 0.2917, 0.4384, 0.0919], ["C", "2i", 0.3175, 0.4255, 0.701], ["C", "2i", 0.3367, 0.3964, 0.9562], ["C", "2i", 0.387, 0.3227, 0.1742], ["C", "2i", 0.3979, 0.9171, 0.8952], ["C", "2i", 0.4811, 0.2222, 0.0858], ["H", "2i", 0.014, 0.592, 0.554], ["H", "2i", 0.1156, 0.8952, 0.693], ["H", "2i", 0.0971, 0.6702, 0.7886], ["H", "2i", 0.1425, 0.6076, 0.2195], ["H", "2i", 0.199, 0.3991, 0.6957], ["H", "2i", 0.2641, 0.7212, 0.3827], ["H", "2i", 0.2722, 0.9165, 0.9897], ["H", "2i", 0.3654, 0.021, 0.5186], ["H", "2i", 0.4215, 0.3291, 0.6908], ["H", "2i", 0.3687, 0.9353, 0.7932], ["H", "2i", 0.3634, 0.5107, 0.6052], ["H", "2i", 0.4574, 0.0065, 0.8915], ["O", "2i", 0.3176, 0.4615, 0.378], ["O", "2i", 0.4524, 0.2656, 0.9532], ["O", "2i", 0.4679, 0.7737, 0.6182], ["S", "2i", 0.3717, 0.3139, 0.3554], ["Cl", "2i", 0.0356, 0.1876, 0.9675], ["F", "2i", 0.2211, 0.9882, 0.245]], "relaxed_in": "r²SCAN+rVV10", "starting_structure": "a measured one from the Crystallography Open Database"}, "values": {"filled_shells": {"C 2p": {"electrons_per_atom": 2.7, "centre_eV": -4.82, "lower_mark_eV": -9.1, "upper_mark_eV": -1.0}, "H 1s": {"electrons_per_atom": 0.7, "centre_eV": -5.34, "lower_mark_eV": -9.2, "upper_mark_eV": -3.2}, "O 2p": {"electrons_per_atom": 4.5, "centre_eV": -4.06, "lower_mark_eV": -7.8, "upper_mark_eV": -2.0}, "S 3p": {"electrons_per_atom": 1.6, "centre_eV": -7.34, "lower_mark_eV": -10.4, "upper_mark_eV": -4.8}, "Cl 3p": {"electrons_per_atom": 5.1, "centre_eV": -3.06, "lower_mark_eV": -6.3, "upper_mark_eV": -1.4}, "F 2p": {"electrons_per_atom": 5.2, "centre_eV": -6.06, "lower_mark_eV": -9.2, "upper_mark_eV": -3.3}}, "shares_within_0.3_eV_of_the_valence_band_top_percent": {"C 2p": 84, "Cl 3p": 7, "O 2p": 5, "H 1s": 3, "the rest": 1}, "shares_within_0.3_eV_of_the_conduction_band_bottom_percent": {"C 2p": 78, "O 2p": 5, "S 3p": 4, "H 1s": 3, "F 2p": 2, "the rest": 8}, "shares_of_the_highest_filled_state_percent": {"C 2p": 80, "Cl 3p": 17, "H 1s": 2, "the rest": 1}, "shares_of_the_lowest_empty_state_percent": {"C 2p": 77, "O 2p": 5, "S 3p": 5, "H 1s": 3, "F 2p": 2, "the rest": 8}}, "ground_state": {"method": "r²SCAN+rVV10", "program": "our DFT code", "energy_above_hull_meV_per_atom": 252, "magnetic_order": "none"}, "notes_on_the_results": {"notes": ["What a shell has below the lowest energy that is counted, as in the 2s bands of N, O and F, is left out, so its count can be short. That limit may run through a band here, so the marks and centres of S 3p may depend on it."]}, "run_times": {"this_property": ["Our DFT code, r²SCAN+rVV10 single point with density of states (68 atoms, 36 k-points, 336-point k-mesh for the density of states): 2.5 min on 16 vCPUs (AMD EPYC)."]}}